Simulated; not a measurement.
{"formula": "BeP2O6", "space_group": "C222_1", "property": "phonon spectrum", "method": {"name": "harmonic phonons by finite displacements in r²SCAN", "program": "Our DFT code for the forces and phonopy 4.13 for the dynamical matrices, with our own scripts for the force constants, their interpolation and the sums", "known_error": "In our tests of r²SCAN, 11 of 136 crystals with a measured structure had an imaginary mode, and in 7 crystals whose lowest mode was at 20i to 73i cm⁻¹, VASP's lay within 9 cm⁻¹ of it. Those tests had phonopy's usual interpolation, and not this one, which hasn't been tested against measurement. It's least sure for the softest sound waves, which it can make too stiff or too soft, above all in layers, chains or molecules."}, "notes": ["The force constants are from frozen waves at 6 distinct wavevectors, on a superlattice that is at least 14 Å across.", "The LO–TO splitting is from Born charges and ε∞ found by perturbation theory in our DFT code with r²SCAN.", "The optical frequencies at Γ are without the shift of the longitudinal modes.", "The zone's boundary is listed only where a wave doubles the cell.", "A negative frequency is an imaginary one.", "Wavevectors q are in the reciprocal axes of the conventional cell.", "The remaining notes are on the crystal's structure and ground state.", "A real form can lie above another if it is made at high pressure or temperature. DFT can also misrank two forms, as r²SCAN puts rutile above anatase, and hcp Co above bcc.", "The gap in r²SCAN is typically 20 to 30% too narrow, by our tests."], "caution": "Some of these results are doubtful; see the notes after them.", "structure": {"cell": {"a": 10.16, "b": 9.907, "c": 9.063}, "sites": [["Be", "8c", 0.0948, 0.2391, 0.0432], ["P", "4a", 0.9123, 0, 0], ["P", "4b", 0, 0.4446, 0.25], ["P", "8c", 0.2332, 0.3778, 0.7899], ["O", "8c", 0.015, 0.1295, 0.5085], ["O", "8c", 0.0242, 0.3713, 0.1098], ["O", "8c", 0.1173, 0.4559, 0.7112], ["O", "8c", 0.1834, 0.2829, 0.9034], ["O", "8c", 0.1867, 0.0002, 0.3632], ["O", "8c", 0.1856, 0.1795, 0.1706]], "relaxed_in": "r²SCAN", "starting_structure": "a measured one from the Crystallography Open Database"}, "values": {"has_imaginary_modes": true, "most_imaginary_frequency_cm-1": -27, "most_imaginary_at": "Γ", "highest_frequency_cm-1": 1419, "optical_frequencies_at_gamma_cm-1": [-27, -26, 69, 74, 78, 79, 90, 99, 109, 113, 127, 127, 148, 163, 176, 183, 185, 201, 210, 216, 227, 238, 248, 257, 260, 267, 283, 292, 294, 309, 341, 343, 366, 370, 379, 383, 383, 388, 389, 404, 407, 421, 424, 425, 427, 438, 451, 456, 465, 472, 473, 476, 479, 497, 513, 520, 521, 523, 546, 564, 573, 640, 646, 658, 664, 680, 694, 695, 713, 734, 739, 744, 746, 755, 769, 793, 794, 797, 811, 814, 818, 929, 967, 1001, 1034, 1073, 1077, 1104, 1108, 1159, 1165, 1175, 1189, 1226, 1239, 1245, 1257, 1271, 1285, 1290, 1304, 1316, 1336, 1385, 1406], "highest_longitudinal_frequency_at_gamma_cm-1": 1419, "frequencies_at_zone_boundary_cm-1": {"q = (1/2, 1/2, 0)": [-24, 38, 58, 62, 68, 75, 88, 91, 93, 96, 116, 127, 141, 142, 148, 158, 163, 178, 179, 186, 194, 203, 219, 228, 230, 238, 252, 258, 272, 286, 294, 310, 313, 321, 334, 349, 352, 361, 365, 384, 392, 398, 400, 403, 411, 421, 431, 437, 446, 456, 458, 462, 470, 482, 491, 497, 509, 516, 520, 522, 535, 544, 573, 578, 623, 640, 664, 668, 697, 709, 712, 721, 737, 741, 745, 755, 762, 772, 784, 792, 794, 801, 812, 819, 928, 958, 1021, 1042, 1077, 1081, 1118, 1144, 1164, 1169, 1193, 1198, 1229, 1242, 1243, 1258, 1278, 1283, 1308, 1311, 1325, 1335, 1399, 1399], "q = (1, 0, 0)": [-17, 43, 49, 53, 83, 98, 110, 115, 119, 120, 122, 145, 149, 157, 170, 173, 182, 190, 192, 195, 197, 199, 200, 208, 224, 237, 250, 252, 257, 281, 298, 299, 318, 319, 336, 342, 343, 347, 354, 371, 379, 394, 398, 400, 414, 428, 443, 449, 452, 459, 464, 467, 473, 480, 490, 494, 499, 499, 512, 525, 540, 561, 574, 575, 632, 638, 655, 670, 708, 714, 714, 723, 740, 748, 750, 754, 759, 770, 774, 787, 800, 803, 810, 813, 927, 952, 1003, 1060, 1063, 1100, 1123, 1144, 1166, 1185, 1193, 1197, 1221, 1239, 1242, 1263, 1270, 1288, 1310, 1312, 1322, 1351, 1393, 1394], "q = (0, 0, 1/2)": [26, 26, 49, 49, 64, 64, 84, 84, 94, 94, 103, 103, 130, 130, 143, 143, 153, 153, 170, 170, 196, 196, 226, 226, 235, 235, 249, 249, 276, 276, 311, 311, 321, 321, 349, 349, 370, 370, 390, 390, 393, 393, 406, 406, 418, 418, 430, 430, 450, 450, 460, 460, 474, 474, 483, 483, 502, 502, 518, 518, 533, 533, 587, 587, 636, 636, 676, 676, 686, 686, 699, 699, 736, 736, 746, 746, 779, 779, 792, 792, 805, 805, 822, 822, 969, 969, 1014, 1014, 1078, 1078, 1107, 1107, 1161, 1161, 1182, 1182, 1234, 1234, 1252, 1252, 1281, 1281, 1294, 1294, 1363, 1363, 1402, 1402], "q = (1, 0, 1/2)": [32, 32, 51, 51, 79, 79, 95, 95, 122, 122, 136, 136, 149, 149, 162, 162, 183, 183, 197, 197, 204, 204, 219, 219, 227, 227, 255, 255, 270, 270, 297, 297, 322, 322, 332, 332, 348, 348, 379, 379, 380, 380, 401, 401, 414, 414, 440, 440, 454, 454, 461, 461, 482, 482, 492, 492, 506, 506, 516, 516, 544, 544, 570, 570, 639, 639, 669, 669, 712, 712, 722, 722, 727, 727, 751, 751, 768, 768, 790, 790, 793, 793, 814, 814, 942, 942, 1025, 1025, 1088, 1088, 1136, 1136, 1165, 1165, 1193, 1193, 1234, 1234, 1251, 1251, 1281, 1281, 1296, 1296, 1367, 1367, 1380, 1380], "q = (1/2, 1/2, 1/2)": [33, 33, 45, 45, 79, 79, 90, 90, 100, 100, 115, 115, 136, 136, 148, 148, 182, 182, 188, 188, 203, 203, 218, 218, 226, 226, 257, 257, 269, 269, 302, 302, 333, 333, 340, 340, 361, 361, 373, 373, 383, 383, 405, 405, 414, 414, 431, 431, 450, 450, 464, 464, 478, 478, 495, 495, 511, 511, 520, 520, 541, 541, 570, 570, 636, 636, 663, 663, 703, 703, 721, 721, 733, 733, 751, 751, 767, 767, 783, 783, 803, 803, 818, 818, 944, 944, 1030, 1030, 1077, 1077, 1131, 1131, 1163, 1163, 1189, 1189, 1235, 1235, 1250, 1250, 1281, 1281, 1296, 1296, 1362, 1362, 1388, 1388]}, "dispersion_cm-1": {"(ζ, 0, 0)": {"ζ = 0": [-27, -26, 0, 0, 0, 69, 74, 78, 79, 90, 99, 109, 113, 127, 127, 148, 163, "…", 1312, 1316, 1336, 1385, 1419], "ζ = 1/4*": [-28, -7, 32, 38, 52, 68, 77, 80, 87, 98, 103, 109, 121, 134, 136, "…", 1313, 1316, 1337, 1387, 1415], "ζ = 1/2*": [-9, 5, 18, 59, 68, 73, 93, 96, 105, 116, 123, 130, 134, 135, 148, "…", 1314, 1316, 1340, 1391, 1406], "ζ = 1": [-17, 43, 49, 53, 83, 98, 110, 115, 119, 120, 122, 145, 149, 157, 170, "…", 1312, 1322, 1351, 1393, 1394]}, "(0, ζ, 0)": {"ζ = 0": [-27, -26, 0, 0, 0, 69, 74, 78, 79, 90, 99, 109, 113, 127, 127, 148, 163, "…", 1316, 1334, 1336, 1393, 1406], "ζ = 1/6*": [-28, -8, 20, 24, 35, 65, 76, 80, 81, 95, 102, 103, 113, 135, 140, "…", 1315, 1335, 1336, 1393, 1405], "ζ = 1/2*": [-22, 40, 62, 66, 71, 76, 85, 88, 92, 109, 114, 124, 128, 136, 156, "…", 1312, 1327, 1344, 1393, 1401], "ζ = 1": [-17, 43, 49, 53, 83, 98, 110, 115, 119, 120, 122, 145, 149, 157, 170, "…", 1312, 1322, 1351, 1393, 1394]}, "(0, 0, ζ)": {"ζ = 0": [-26, -26, 0, 0, 0, 69, 74, 78, 79, 90, 99, 109, 113, 127, 127, 148, 163, "…", 1316, 1322, 1385, 1398, 1406], "ζ = 1/6*": [-31, -22, 21, 28, 37, 66, 74, 82, 86, 99, 100, 111, 117, 123, 129, "…", 1307, 1334, 1382, 1399, 1405], "ζ = 1/4*": [-28, -16, 28, 41, 51, 68, 76, 82, 87, 97, 110, 111, 119, 126, 132, "…", 1302, 1341, 1379, 1400, 1405], "ζ = 1/2": [26, 26, 49, 49, 64, 64, 84, 84, 94, 94, 103, 103, 130, 130, 143, 143, 153, 153, 170, 170, 196, 196, 226, 226, 235, 235, 249, 249, 276, 276, "…", 1252, 1252, 1281, 1281, 1294, 1294, 1363, 1363, 1402, 1402]}}, "density_of_states": {"bin_width_cm-1": 100, "percent_of_modes": [8, 11, 9, 11, 13, 7, 5, 11, 3, 2, 4, 5, 7, 4, 0], "percent_imaginary": 0.5}, "mean_frequency_cm-1": null, "zero_point_energy_meV_per_atom": null, "vibrational_entropy_J_per_K_mol_atoms": null, "isochoric_heat_capacity_J_per_K_mol_atoms": null}, "ground_state": {"method": "r²SCAN", "program": "our DFT code", "energy_above_hull_meV_per_atom": 11, "magnetic_order": "none"}, "notes_on_the_results": {"notes": ["For the interpolation, each force constant, apart from the dipoles' part, which is summed by Ewald's method, is shared among its pair's periodic images, with weights that fall as the seventh power of their distance, and the shares are then adjusted to meet Born and Huang's conditions of rotational invariance and zero stress. That leaves the modes at the superlattice's own wavevectors as they were calculated.", "There are imaginary modes at 3 of the 6 wavevectors that were calculated. The lowest calculated mode is 27i cm⁻¹ at Γ. It has 73% of its kinetic energy on O and 26% on P. O moves furthest. So the crystal would distort at 0 K, unless zero-point motion prevents it. Heat can make such a structure stable, which harmonic phonons can't show.", "The sums over the modes don't count as values, since they need every mode to be real. With every imaginary mode, which is 0.5% of all, taken as a real one of the same size, the sums over the zone give a mean frequency of 581 cm⁻¹, a zero-point energy of 108.1 meV per atom, and at 298 K an entropy of 14.7 and a heat capacity of 14.5 J/(K·mol of atoms). The lowest gap in the spectrum runs from 605 to 620 cm⁻¹.", "The dispersion's lines are in the reciprocal axes of the conventional cell, and run from Γ up to the wave that doubles the primitive cell. A point with * is interpolated, which is least sure for the lowest branches, and can make a real mode imaginary, or an imaginary one real. At ζ = 0 the longitudinal modes have their shift for that direction. A mode with * that lies below the lowest calculated one may be the interpolation's own error. Only the lowest and the highest modes are listed, and … stands for the rest.", "The remaining notes are on the crystal's structure and ground state.", "The crystal lies 11 meV per atom above another structure of this formula, a measured one (COD 1007017) in space group P2_1/c."]}, "run_times": {"this_property": ["Our DFT code, r²SCAN single point (36 atoms, 32 k-points): 29 s on 4 vCPUs (AMD EPYC).", "Our DFT code, r²SCAN single point, 246 runs: from 9 s (36 atoms, 32 k-points) to 43 s (72 atoms, 16 k-points) on 16 vCPUs (AMD EPYC), summing to 78 min.", "Our DFT code, r²SCAN DFPT permittivity and Born charges with their ground state (36 atoms, 32 k-points, further k-points of its own for the field's response): 24 s on 16 vCPUs (AMD EPYC).", "phonopy, phonon spectrum and thermal properties from given force constants (36 atoms): 9 s on 4 vCPUs (AMD EPYC).", "phonopy, phonon spectrum and thermal properties from given force constants (36 atoms): 87 s on 1 vCPU (Intel Xeon).", "phonopy, phonon density of states from given force constants (36 atoms): 14 s on 1 vCPU (Intel Xeon).", "phonopy, phonon dispersion from given force constants (36 atoms): 2 s on 1 vCPU (Intel Xeon).", "Together these used 21 vCPU-hours."]}}